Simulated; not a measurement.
{"formula": "ScMg2Au6", "space_group": "C2/c", "property": "relaxed structure and formation energy", "method": {"name": "r²SCAN", "program": "our DFT code", "known_error": "On alloys and other crystals with few anions or none in our tests, it missed measured formation enthalpies by 0.05 eV per atom and volumes by 1.5% on average. Its competing phases and elements may have used any of our builds. Put on one zero, their energies agreed within 0.13 meV per atom in nine of ten, but about one magnetic run in fifty ended in another state."}, "notes": ["A learned potential took the relaxation's first steps, and DFT finished it. No distortion of lower symmetry was looked for, except any that an order of spins or orbitals brings, so the crystal may be unstable against one.", "The values with spin–orbit coupling rest on a further run, with no atom moved. All the others leave it out. In our tests on six compounds, our DFT code and VASP differed by 0.01 eV per atom on average in the coupling's effect on the formation energy.", "The hull is built from a list of measured and predicted phases of these elements, in the same method. Most of those were relaxed by a learned potential and then loosely by DFT, which in a few left the potential's cell as it was.", "In our tests the cohesive energies of 22 transition metals missed by 0.4 eV per atom on average, and a compound carries its elements' errors in proportion.", "The states at the Fermi level are averaged over about 0.1 eV.", "A label such as Au1 counts that element's sites, in the structure's order.", "The formation energy is relative to hcp Sc (ferromagnetic in r²SCAN, unlike the real metal; the moments lower that metal by about 40 meV per Sc atom), hcp Mg and fcc Au.", "Our list of phases has no other structure of this formula, so none was compared."], "structure": {"cell": {"a": 13.32, "b": 9.842, "c": 4.987, "beta": 99.87}, "sites": [["Sc", "4e", 0, 0.1302, 0.25], ["Mg", "8f", 0.169, 0.3744, 0.0843], ["Au", "8f", 0.0583, 0.3789, 0.5276], ["Au", "8f", 0.1098, 0.122, 0.8053], ["Au", "8f", 0.2225, 0.1285, 0.3542]], "relaxed_in": "r²SCAN", "before_relaxation": {"source": "a calculated one from the Alexandria database", "space_group": "C2/c", "cell": {"a": 13.452, "b": 9.944, "c": 5.023, "beta": 99.84}, "sites": [["Sc", "4e", 0, 0.1296, 0.25], ["Mg", "8f", 0.1688, 0.3735, 0.0856], ["Au", "8f", 0.0586, 0.3793, 0.5275], ["Au", "8f", 0.1096, 0.1225, 0.8038], ["Au", "8f", 0.2226, 0.1279, 0.3536]]}}, "values": {"formation_energy_eV_per_atom": -0.551, "energy_above_hull_meV_per_atom": 59, "cohesive_energy_eV_per_atom": 3.66, "band_gap_eV": 0.0, "states_at_fermi_level_per_eV_per_atom": 0.36, "unenhanced_sommerfeld_coefficient_mJ_per_K2_per_mol_of_atoms": 0.85, "density_g_per_cm3": 13.15, "volume_Å3_per_atom": 17.89, "magnetic_order": "none", "formation_energy_with_spin_orbit_eV_per_atom": -0.561, "band_gap_with_spin_orbit_eV": 0.0, "states_at_fermi_level_with_spin_orbit_per_eV_per_atom": 0.37, "dimensions_of_bonding": 3, "is_polar": false, "nearest_neighbours_Å": {"Mg–Au": 2.8, "Sc–Au": 2.85}, "neighbours": {"Sc": "10 Au at 2.85 to 2.92 Å, 2 Mg at 3.49 Å and 2 Sc at 3.58 Å", "Mg": "10 Au at 2.80 to 2.98 Å", "Au1": "4 Mg at 2.83 to 2.98 Å, 5 Au at 2.83 to 2.93 Å and 1 Sc at 2.85 Å", "Au2": "3 Sc (1 at 2.86, 1 at 2.87 and 1 at 2.90 Å), 5 Au at 2.87 to 2.91 Å and 2 Mg at 2.89 and 2.90 Å", "Au3": "4 Mg at 2.80 to 2.92 Å, 5 Au at 2.83 to 2.91 Å and 1 Sc at 2.92 Å"}, "shortest_distances_of_other_pairs_Å": {"Mg–Mg": 3.46}, "lowest_mixture_of_other_formulas": [{"formula": "Mg2Au3", "space_group": "I4/mmm", "share_of_atoms": 0.37, "formation_energy_eV_per_atom": -0.533, "structure_is_from": "Alexandria"}, {"formula": "ScAu2", "space_group": "I4/mmm", "share_of_atoms": 0.333, "formation_energy_eV_per_atom": -0.874, "structure_is_from": "the Materials Project"}, {"formula": "MgAu3", "space_group": "Cmcm", "share_of_atoms": 0.296, "formation_energy_eV_per_atom": -0.408, "structure_is_from": "the Materials Project"}], "energy_above_that_mixture_meV_per_atom": 59}, "notes_on_the_results": {"notes": ["No lower state came from starting with parallel or opposed spins."]}, "run_times": {"relaxation_and_ground_state": ["The learned potential PET-MAD, first guess at the structure, which DFT may not use (18 atoms): 15 s on 4 vCPUs (Intel Xeon).", "Our DFT code, r²SCAN single point (18 atoms, 30 k-points, spin-polarised): 51 s on 4 vCPUs (Intel Xeon).", "Our DFT code, r²SCAN single point, 11 runs: from 14 s (18 atoms, 120 k-points, light settings) to 72 s (36 atoms, 64 k-points, spin-polarised, light settings) on 16 vCPUs, summing to 6.9 min.", "Our DFT code, r²SCAN relaxation, 2 runs (18 atoms, 5 steps): 24 s (135 k-points) and 61 s (288 k-points) on 16 vCPUs (Intel Xeon).", "Our DFT code, r²SCAN single point with band energies (18 atoms, 147 k-points, bands at 221 k-points): 64 s on 16 vCPUs (Intel Xeon).", "Our DFT code, r²SCAN single point with density of states (18 atoms, 75 k-points, 600-point k-mesh for the density of states): 1.7 min on 16 vCPUs (Intel Xeon).", "Our DFT code, r²SCAN+SOC single point with density of states (18 atoms, 75 k-points, 600-point k-mesh for the density of states): 2.2 min on 16 vCPUs (Intel Xeon).", "Together these used 3.6 vCPU-hours."]}}